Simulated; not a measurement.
{"formula": "TbAgSn", "space_group": "P6_3mc", "property": "optical response and colour of a metal", "method": {"name": "r²SCAN", "program": "our DFT code", "known_error": "In our tests on 21 metals, its reflectance near 633 nm missed the measured one by 4 percentage points in the median, but by 19 to 28 in copper, TiN and AuAl₂, and in an earlier test by 38 in VN."}, "notes": ["The spectrum is that of independent particles, without local fields or spin–orbit coupling. The free electrons' damping isn't calculated, but taken as 0.1 eV. The transitions between bands are smeared by 0.1 eV, and their lifetimes, which would smooth peaks and dips, are left out.", "A reflectance is a flat surface's at normal incidence, and the colour is that of its mirror reflection in daylight. They and ε are means over polarisations. The film is free-standing and has that mean ε, and the sunlight is AM1.5G. The sphere is far smaller than the wavelength, and a value for a range is a mean over photon energy.", "r²SCAN puts the filled d bands of Ag too high, so any transitions from them begin too low, in a true metal by some tenths of an eV. The 4f electrons of Tb are held in the core, so every transition from or to them is missing.", "The lowest plasmon is taken as the first energy at which ε₁ rises through zero with an ε₂ under 2, or under 5 if that zero is sharp. The strongest peak of energy loss can lie far higher. Over 8 eV ε₁ often grazes zero, so the plasmon can be many eV wide, and another zero could have counted. Its energy hasn't been tested against measurement.", "The remaining notes are on the crystal's structure and ground state.", "Tb is calculated as trivalent, with its 4f electrons held in the core, so their moment and levels are left out. Its PAW file is pslibrary's, regenerated with an added f projector that was set by agreement with VASP.", "The ground state's values with spin–orbit coupling are our DFT code's without it, plus the changes that VASP finds in r²SCAN, since our DFT code can't add it with our PAW files that hold 4f electrons in the core."], "structure": {"cell": {"a": 4.707, "c": 7.444}, "sites": [["Tb", "2a", 0, 0, 0], ["Ag", "2b", "1/3", "2/3", 0.1846], ["Sn", "2b", "1/3", "2/3", 0.78]], "relaxed_in": "r²SCAN", "starting_structure": "a calculated one from the Materials Project"}, "values": {"unscreened_plasma_energy_of_free_electrons_eV": 1.86, "least_unscreened_plasma_energy_over_polarisations_eV": 1.29, "polarisation_of_plasmon_and_onset": "across c", "lowest_plasmon_eV": 13.05, "interband_onset_eV": null, "reflectance_percent": {"450 nm": 47, "550 nm": 55, "633 nm": 58, "650 nm": 57}, "permittivity_at_633_nm": {"ε1": 11, "ε2": 34}, "interband_ε2": {"0.5 eV": 3.1, "0.75 eV": 5.1, "1 eV": 19, "1.25 eV": 15, "1.5 eV": 15, "2 eV": 33, "3 eV": 13, "5 eV": 8.6}, "colour_CIELAB": {"L*": 79, "a*": 0, "b*": 8, "C*": 8}, "sunlight_absorbed_by_an_opaque_piece_percent": 50, "daylight_through_a_10_nm_film_percent": 18, "width_of_hyperbolic_range_eV": 0.01, "absorption_of_a_small_sphere_in_water_um2_per_um3": {"400 to 700 nm": 13, "700 to 1350 nm": 2.7}, "mean_interband_ε2_from_800_to_2500_nm": 12}, "ground_state": {"method": "r²SCAN", "program": "our DFT code", "energy_above_hull_meV_per_atom": 0, "magnetic_order_without_4f_moments": "none"}, "notes_on_the_results": {"notes": ["The free electrons' plasma energy is 1.86 eV (2.1 across c and 1.3 along c). The plasmon is given for light polarised across c, where the crystal conducts best. That polarisation's ε₁ first rises through zero at 0.39 eV, but with an ε₂ of 10 that is too damped to count as a plasmon. The lowest zero that is sharp, or has little loss, is the plasmon at 13.05 eV.", "Up to 8 eV, the mean ε₂ of the transitions between bands has a local peak of 34 at 2.0 eV. For light polarised across c, the ε₂ of the transitions between bands is already over 1 at 0.3 eV, the lowest energy that is looked at, so no onset is given. A clear window, in which it stays under 1 just above the plasmon, is looked for only where the plasmon lies under 5 eV.", "At 633 nm, depending on the polarisation, it reflects 56% across c and 62% along c, a contrast of 5 points by the unrounded values.", "The absorption of a small sphere of it in water has no strong, clear peak between 0.5 and 5 eV, but rises to 64 μm² per μm³ by 5 eV. The sphere's plasmon needs ε₁ near −3.5 and a small ε₂.", "From 2.18 eV to 3.65 eV, ε₁ is negative for one polarisation and positive for another, and that is the widest of several such stretches. But to count as hyperbolic it has to be larger in size than ε₂ in both, and no such range is 0.05 eV wide. Within that stretch it comes nearest at 2.71 eV, where ε is 3.7 + 14i across c and −4.1 + 15i along c."]}, "run_times": {"this_property": ["Our DFT code, r²SCAN single point with independent-particle optics (6 atoms, 486 k-points, 51 empty bands): 16 min on 4 vCPUs (AMD EPYC 7R43)."]}}